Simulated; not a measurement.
{"formula": "Sr2FeGeN", "space_group": "P2_1/m", "property": "Bader charges", "method": {"name": "r²SCAN, with Bader's analysis of the density", "program": "our DFT code", "known_error": "In our tests on over 100 crystals, our DFT code's and VASP's mean charges of an element differed by 0.01 e in the median, and by about 0.3 e at most, in perchlorates, where our DFT code's match a calculation with all the electrons."}, "notes": ["A Bader charge is not an oxidation state: in a salt it's usually smaller, and in an alloy it also counts how the atoms share the space.", "Our own script averages the atoms' charges, and gives any maximum of the density on a bond between two like atoms of a non-metal or metalloid to those atoms.", "Electrons between the atoms, as in an electride, count as an atom's unless the density has a maximum there.", "The remaining notes are on the crystal's structure and ground state.", "r²SCAN can give a metal moments that are too large, or that the real one lacks, and can choose the wrong order.", "r²SCAN puts the magnetic metals Cr, Fe and Co too low in energy beside many of their compounds, so this crystal's energy above the hull may be too high."], "structure": {"cell": {"a": 6.604, "b": 4.069, "c": 9.204, "beta": 111.35}, "sites": [["Sr", "2e", 0.1756, 0.25, 0.3792], ["Sr", "2e", 0.7534, 0.25, 0.9697], ["Fe", "2e", 0.2324, 0.25, 0.7521], ["Ge", "2e", 0.6204, 0.25, 0.2988], ["N", "2e", 0.0266, 0.25, 0.8299]], "relaxed_in": "r²SCAN", "starting_structure": "a calculated one from the Alexandria database"}, "values": {"mean_charges_e": {"Sr": 1.42, "Fe": 0.22, "Ge": -1.4, "N": -1.65}, "mean_basin_volumes_Å3": {"Sr": 20.1, "Fe": 17.9, "Ge": 37.7, "N": 19.4}}, "ground_state": {"method": "r²SCAN", "program": "our DFT code", "energy_above_hull_meV_per_atom": 73, "magnetic_order": "antiferromagnetic"}, "run_times": {"this_property": ["Our DFT code, r²SCAN single point with Bader charges (10 atoms, 384 k-points, spin-polarised): 43 s on 16 vCPUs (AMD EPYC)."]}}